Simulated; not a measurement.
{"layers_of": "CH", "formula": "CH", "series": "Only the coverage changes.", "face": "CoSi(100)", "about": "Part of a network of reactions for the thermal atomic layer deposition of CoSi on itself. The slab was cut from the crystal at rev-vdW-DF2's lattice (a = 4.419 Å), and is 7.5 Å thick, with its lowest 50% of atoms held and Co and Si outermost. In rev-vdW-DF2 it had the lowest surface energy, by only 1 to 3%, of 29 endings of 6 low-index faces that aren't polar, each in its smallest cell, at chemical potentials midway between those of the film's equilibria with its two neighbouring solids. In rev-vdW-DF2's tests of this slab with Cl, CO and an adatom, a finer k-mesh than the energies' moved an energy of adsorption by up to 0.008 eV (0.5%), a wider cell (where the site was the same) by 0.005 eV (0.3%), and more held layers by 0.01 eV (0.7%), where the percentages are of those energies' mean size. The clean slab has no moment in rev-vdW-DF2, but r²SCAN+rVV10 has a magnetic state that is 20 meV an atom lower, which isn't used.", "method": "Plane-wave PAW DFT in our DFT code. rev-vdW-DF2 made the structures and vibrations, from starts that learned potentials proposed, and r²SCAN+rVV10, optB88-vdW and RPBE are single points on those structures. optB88-vdW is close kin to rev-vdW-DF2, so their agreement shows little. RPBE has no dispersion, so it binds large fragments too weakly, to the slab and to each other. A star marks what is adsorbed. Energies are electronic, with no zero-point energy unless they say so. PET-MAD ran with D3 dispersion. The slab is Co48Si48, with its lowest 48 atoms held, in a cell of 1.17 nm² by 22.5 Å, with a dipole correction. Its k-mesh is 2×2 shifted for structures and 3×3 for energies, which are extrapolated from a Gaussian smearing of 0.2 eV. Each energy had a search for lower electronic states. rev-vdW-DF2's also tested for a magnet, and the other methods have spin only where it found one. Each layer is the lowest that was found with every copy whole and touching the slab, and with no atom of the slab over about 1.8 Å from its site. It has to repeat with the cell, so an order that doesn't fit is missed. Copies may not come within bonding distance, of about 1.25 single bonds, except by metal, Si or B atoms, or as bare P. Nothing here tests a layer against breaking up, or against a compound of the film.", "known_errors": ["Against 9 binding energies of H, O and small molecules on Ru, Rh and Ir, derived from measurements, the mean absolute error was 0.33 eV (29% of the mean size) in rev-vdW-DF2, 0.49 (43%) in r²SCAN+rVV10, 0.33 (29%) in optB88-vdW and 0.29 (25%) in RPBE. In rev-vdW-DF2, all of them were too strong. RPBE's error is mostly that of NH₃ and two alkanes, which it binds too weakly or not at all. In rev-vdW-DF2, 7 differences between them of over 0.2 eV (0.61 on average) were 25% off, and 100% had the right sign. So rev-vdW-DF2 missed our pass mark (0.2 eV and 25%, with differences under 50% off and 85% right in sign). Trends between faces are barely tested. No measured case had a halogen, a precursor or a large ligand, or was on Mo or a compound.", "Against the 7 densest layers seen in vacuum on Ru and Rh, the mean absolute error was 0.10 of a layer (17% of the mean size) in rev-vdW-DF2, 0.14 (23%) in r²SCAN+rVV10, 0.10 (17%) in optB88-vdW and 0.08 (14%) in RPBE. Ours end where one more molecule binds by under 30 kT, partly at assumed temperatures, and Cl's and Br's were 56% and 31% too dense in rev-vdW-DF2, though slow sticking may limit the measured ones. Against 2 measured falls of binding with coverage on Ru, the mean absolute error was 0.18 eV (41% of the mean size) in rev-vdW-DF2, 0.15 (34%) in r²SCAN+rVV10, 0.18 (40%) in optB88-vdW and 0.07 (16%) in RPBE. So rev-vdW-DF2 met our pass mark (20% in the layers, and 0.2 eV and 50% in the falls). No measured case was of a large ligand, or on Mo or a compound.", "For 42 random fragments and faces, a search twice as long from another seed differed by 0.010 eV a copy on average over 216 counts (4% of their mean change with coverage), and 0.24 at worst, where no atom of the slab had moved by over 0.8 Å. Where one had, it was 0.037 eV a copy on average over 69 counts (11% of their mean change with coverage), and 0.23 at worst.", "In 54 random cases with no spin in the narrower cells, VASP's r²SCAN+rVV10 gave the changes in a copy's mean energy with coverage within 0.011 eV of this program's on average (2.4% of their mean size), and 0.05 eV at worst."], "search": "At each count the learned potential PET-MAD began 64 to 96 relaxations, of ordered and random arrangements and of changes to the lowest. Another learned potential also ranked the lowest, with short anneals. DFT relaxed up to 4 of each count, and a lower one may exist.", "reaction": "CH4(g) → CH* + 1.5 H2(g)", "how_to_read": "A further copy's energy is the mean for those added since the row before. Structures have z from the clean slab's highest atom. Distances between copies leave out H. Only the last listed copy vibrates, with everything else still, and it needn't be a typical one.", "clean_face_in_rev-vdW-DF2": {"sides_Å": [[12.5, 0.0], [-3.12, 9.37]], "repeats_of_its_smallest_cell": 6, "work_function_eV": 4.79, "highest_atoms_Å": "Si 7.82 3.70 -2.17; Si 10.94 0.57 -2.17; Si 1.57 3.70 -2.17; Si 4.69 0.57 -2.17; Si 4.69 6.82 -2.17; Si -1.56 6.82 -2.17; Co 5.61 4.66 -2.16; Co 8.74 1.54 -2.16; Co -0.64 4.66 -2.16; Co 2.48 1.54 -2.16; Co 2.48 7.79 -2.16; Co 8.73 7.79 -2.16; Co 4.73 2.49 -0.87; Co 4.74 8.74 -0.87; Co 10.98 2.49 -0.86; Co -1.52 8.74 -0.87; Co 1.61 5.62 -0.87; Co 7.86 5.61 -0.87; Si 6.86 1.55 -0.64; Si 6.86 7.79 -0.64; Si 0.61 1.55 -0.64; Si 0.61 7.80 -0.64; Si 3.73 4.67 -0.64; Si 9.98 4.67 -0.64; Si 6.35 4.07 0.00; Si 9.47 0.95 0.00; Si 0.10 4.08 0.00; Si 3.22 0.95 0.00; Si 3.22 7.20 0.00; Si 9.47 7.20 0.00; Co 8.46 3.07 -0.07; Co 8.46 9.32 -0.07; Co 2.21 3.08 -0.07; Co 2.21 9.33 -0.07; Co 5.34 6.20 -0.07; Co -0.91 6.20 -0.07"}, "layers": [{"copies": 1, "per_nm²": 0.9, "each_further_copy_eV": {"rev-vdW-DF2": 1.26, "r²SCAN+rVV10": 1.24, "optB88-vdW": 1.26, "RPBE": 1.71, "range": "0.47 eV, 34% of their mean size (0.02 eV without RPBE)", "signs": "agree"}, "in_rev-vdW-DF2": {"copies_by_their_bonds": {"C to 2 Co and 2 Si": 1}, "bonds_to_the_slab_Å": {"C–Co": "2.14 to 2.23", "C–Si": "1.82 to 1.89"}, "mean_bader_charge_e": -1.59, "work_function_eV": 4.69, "largest_move_of_a_slab_atom_Å": 0.33, "the_last_copy's_wavenumbers_cm-1": "287 548 654 775 892 3038", "structure_Å": "C 3.33 5.78 0.62; H 3.17 5.41 1.64"}}, {"copies": 4, "per_nm²": 3.4, "each_further_copy_eV": {"rev-vdW-DF2": 1.28, "r²SCAN+rVV10": 1.27, "optB88-vdW": 1.29, "RPBE": 1.71, "range": "0.44 eV, 32% of their mean size (0.02 eV without RPBE)", "signs": "agree"}, "mean_of_all_copies_eV": {"rev-vdW-DF2": 1.28, "r²SCAN+rVV10": 1.26, "optB88-vdW": 1.28, "RPBE": 1.71}, "in_rev-vdW-DF2": {"copies_by_their_bonds": {"C to 2 Co and 2 Si": 4}, "bonds_to_the_slab_Å": {"C–Co": "2.12 to 2.22", "C–Si": "1.81 to 1.91"}, "to_the_nearest_other_copy_Å": "4.39 to 4.43", "mean_bader_charge_e": -1.57, "work_function_eV": 4.39, "moment_of_the_cell_μB": 0.88, "largest_move_of_a_slab_atom_Å": 0.39, "the_last_copy's_wavenumbers_cm-1": "303 540 652 786 877 3037", "structure_Å": "C 6.37 8.87 0.61; H 6.23 8.50 1.63; C 0.16 8.92 0.64; H -0.01 8.55 1.65; C 6.36 2.69 0.64; H 6.19 2.31 1.65; C 9.54 5.78 0.64; H 9.38 5.41 1.65"}}, {"copies": 6, "per_nm²": 5.1, "each_further_copy_eV": {"rev-vdW-DF2": 1.4, "r²SCAN+rVV10": 1.41, "optB88-vdW": 1.43, "RPBE": 1.92, "range": "0.52 eV, 34% of their mean size (0.03 eV without RPBE)", "signs": "agree"}, "mean_of_all_copies_eV": {"rev-vdW-DF2": 1.32, "r²SCAN+rVV10": 1.31, "optB88-vdW": 1.33, "RPBE": 1.78}, "in_rev-vdW-DF2": {"copies_by_their_bonds": {"C to 2 Co and 2 Si": 6}, "bonds_to_the_slab_Å": {"C–Co": "2.15 to 2.19", "C–Si": "1.81 to 1.90"}, "to_the_nearest_other_copy_Å": "4.42", "mean_bader_charge_e": -1.57, "work_function_eV": 4.19, "largest_move_of_a_slab_atom_Å": 0.36, "the_last_copy's_wavenumbers_cm-1": "314 537 649 792 870 3044", "structure_Å": "C 3.22 5.79 0.64; H 3.06 5.41 1.66; C 6.34 2.66 0.64; H 6.19 2.29 1.66; C 6.34 8.91 0.64; H 6.19 8.54 1.66; C 0.09 8.91 0.64; H -0.06 8.54 1.66; C 0.09 2.66 0.64; H -0.06 2.29 1.66; C 9.47 5.79 0.64; H 9.31 5.41 1.66"}}, {"copies": 8, "per_nm²": 6.8, "each_further_copy_eV": {"rev-vdW-DF2": 2.48, "r²SCAN+rVV10": 2.56, "optB88-vdW": 2.55, "RPBE": 2.99, "range": "0.51 eV, 19% of their mean size (0.08 eV without RPBE)", "signs": "agree"}, "mean_of_all_copies_eV": {"rev-vdW-DF2": 1.61, "r²SCAN+rVV10": 1.62, "optB88-vdW": 1.63, "RPBE": 2.08}, "in_rev-vdW-DF2": {"copies_by_their_bonds": {"C to 2 Co and 2 Si": 7, "C to 2 Co and 1 Si": 1}, "bonds_to_the_slab_Å": {"C–Co": "1.90 to 2.25", "C–Si": "1.78 to 1.93"}, "to_the_nearest_other_copy_Å": "2.79 to 3.94", "mean_bader_charge_e": -1.49, "work_function_eV": 4.04, "largest_move_of_a_slab_atom_Å": 0.57, "the_last_copy_is_bonded": "C to 2 Co and 2 Si", "the_last_copy's_wavenumbers_cm-1": "502 530 622 830 873 2979", "structure_Å": "C 3.28 5.80 0.59; H 3.07 5.39 1.58; C 6.36 2.66 0.66; H 6.19 2.28 1.68; C 6.43 8.95 0.64; H 6.26 8.56 1.65; C 0.15 9.06 0.71; H -0.02 8.70 1.72; C 0.10 2.76 0.64; H -0.07 2.39 1.65; C 9.18 5.40 0.58; H 9.04 5.12 1.63; C 9.94 8.48 0.96; H 10.24 8.68 2.00; C 0.50 6.20 0.60; H 0.93 6.42 1.59"}}, {"copies": 10, "per_nm²": 8.5, "each_further_copy_eV": {"rev-vdW-DF2": 2.52, "r²SCAN+rVV10": 2.56, "optB88-vdW": 2.58, "RPBE": 3.04, "range": "0.52 eV, 19% of their mean size (0.06 eV without RPBE)", "signs": "agree"}, "mean_of_all_copies_eV": {"rev-vdW-DF2": 1.79, "r²SCAN+rVV10": 1.81, "optB88-vdW": 1.82, "RPBE": 2.27}, "in_rev-vdW-DF2": {"copies_by_their_bonds": {"C to 2 Co and 2 Si": 7, "C to 2 Co and 1 Si": 1, "C to 3 Co and 1 Si": 1, "C to 3 Co and 2 Si": 1}, "bonds_to_the_slab_Å": {"C–Co": "1.88 to 2.30", "C–Si": "1.76 to 1.96"}, "to_the_nearest_other_copy_Å": "2.76 to 3.21", "mean_bader_charge_e": -1.43, "work_function_eV": 3.95, "largest_move_of_a_slab_atom_Å": 0.65, "the_last_copy_is_bonded": "C to 2 Co and 2 Si", "the_last_copy's_wavenumbers_cm-1": "490 552 627 783 854 2982", "structure_Å": "C 6.49 2.67 0.60; H 6.30 2.28 1.60; C 6.52 8.68 0.62; H 6.35 8.27 1.62; C 3.26 5.92 0.65; H 3.03 5.53 1.64; C 0.20 9.14 0.70; H 0.02 8.81 1.73; C 9.70 2.49 1.01; H 10.15 2.84 1.95; C 0.47 6.26 0.64; H 0.91 6.44 1.63; C -2.42 8.27 0.93; H -2.17 8.52 1.96; C 9.09 5.35 0.57; H 8.98 5.25 1.65; C -0.08 2.79 0.63; H -0.21 2.39 1.64; C 3.69 3.09 0.59; H 4.11 3.33 1.58"}}, {"copies": 12, "per_nm²": 10.2, "each_further_copy_eV": {"rev-vdW-DF2": 2.3, "r²SCAN+rVV10": 2.51, "optB88-vdW": 2.32, "RPBE": 2.66, "range": "0.36 eV, 15% of their mean size (0.21 eV without RPBE)", "signs": "agree"}, "mean_of_all_copies_eV": {"rev-vdW-DF2": 1.87, "r²SCAN+rVV10": 1.93, "optB88-vdW": 1.91, "RPBE": 2.34}, "in_rev-vdW-DF2": {"copies_by_their_bonds": {"C to 2 Co and 2 Si": 6, "C to 2 Co and 1 Si": 6}, "bonds_to_the_slab_Å": {"C–Co": "1.83 to 2.18", "C–Si": "1.77 to 1.96"}, "to_the_nearest_other_copy_Å": "2.60 to 2.92", "mean_bader_charge_e": -1.25, "work_function_eV": 3.99, "largest_move_of_a_slab_atom_Å": 0.47, "the_last_copy_is_bonded": "C to 2 Co and 1 Si", "the_last_copy's_wavenumbers_cm-1": "349 515 698 766 788 3065", "structure_Å": "C 4.63 4.39 0.76; H 4.21 4.26 1.76; C 7.76 7.51 0.76; H 7.34 7.39 1.76; C 1.51 1.26 0.76; H 1.09 1.14 1.76; C -2.09 3.71 0.68; H -2.24 3.65 1.76; C 1.03 6.84 0.67; H 0.89 6.77 1.76; C 7.28 0.59 0.67; H 7.14 0.52 1.76; C 4.36 7.38 0.97; H 4.62 7.70 1.98; C 10.61 1.13 0.97; H 10.87 1.45 1.98; C 1.24 4.26 0.97; H 1.50 4.58 1.98; C 4.73 1.49 1.02; H 5.13 1.87 1.96; C 7.85 4.61 1.02; H 8.25 4.99 1.96; C -1.52 7.74 1.02; H -1.12 8.12 1.96"}}], "denser_layers": "With 13 copies PET-MAD's relaxations left no such layer: two copies came within bonding distance (32 starts). DFT didn't try that count. So the last row is where the search ended, and a real layer may saturate before or after it.", "unevenness": "In rev-vdW-DF2 these counts lie above patches of a thinner and a denser layer: 10 (0.27 eV a cell). Either the copies gather into islands, or the cell or the search missed a lower arrangement.", "whether_the_methods_agree_on_further_copies": {"margin_eV": 0.05, "on_each_member's_sign": {"agree": 6, "disagree": 0}, "on_each_pair's_order": {"agree": 13, "disagree": 0, "too_close_to_tell": 2}}, "notes_on_the_results": {"doubts": ["The layer of 4 has a moment, but r²SCAN+rVV10 would make the whole slab a magnet. So that method ran without spin, and its energy includes rev-vdW-DF2's change with spin, of -0.01 eV."]}, "run_times": ["a search for a fragment's layers with the learned potential PET-MAD (132 atoms): 2,789 s on 16 vCPUs (AMD EPYC).", "anneals by molecular dynamics, and relaxations with a learned potential, and not DFT, 6 runs (98 to 120 atoms): 55 to 127 s each on one shared H100.", "relaxations with a learned potential, and not DFT, 6 runs (98 to 120 atoms): 1 s each on one shared H100.", "rev-vdW-DF2 relaxation of a slab in our DFT code, 21 runs (96 to 120 atoms): 26 to 138 s each on 16 vCPUs (AMD EPYC).", "rev-vdW-DF2 single point on a slab in our DFT code, with a search for lower electronic states, 9 runs (96 to 120 atoms): 20 to 906 s each on 16 vCPUs (AMD EPYC).", "r²SCAN+rVV10 single point on a slab in our DFT code, with a search for lower electronic states, 7 runs (96 to 120 atoms): 140 to 208 s each on 16 vCPUs (AMD EPYC).", "optB88-vdW single point on a slab in our DFT code, with a search for lower electronic states, 6 runs (96 to 120 atoms): 38 to 100 s each on 16 vCPUs (AMD EPYC).", "RPBE single point on a slab in our DFT code, with a search for lower electronic states, 6 runs (96 to 120 atoms): 33 to 70 s each on 16 vCPUs (AMD EPYC).", "rev-vdW-DF2 force constants of an adsorbate by finite differences in our DFT code, 6 runs (98 to 120 atoms): 194 to 273 s each on 16 vCPUs (AMD EPYC).", "optB88-vdW single point on a slab in our DFT code, with a search for lower electronic states (104 atoms): 360 s on 32 vCPUs (AMD EPYC).", "RPBE single point on a slab in our DFT code, with a search for lower electronic states (104 atoms): 572 s on 32 vCPUs (AMD EPYC)."]}